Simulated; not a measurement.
{"formula": "BeCdSi2As4", "space_group": "I-4", "property": "orbital make-up of the electronic states", "method": {"name": "r²SCAN, with Löwdin's projections of the states", "program": "our DFT code", "known_error": "In our tests on 61 crystals, our DFT code and VASP agreed within 0.05 eV on a centre and 1 point on a share nine times in ten, but another choice of orbitals often changes a share by 10 to 60% of itself, and typically moves a centre by 0.1 eV, or by 0.3 for an early metal's d and 0.7 for a metal's p."}, "notes": ["Our DFT code projects the states on free atoms' orbitals, made orthogonal by Löwdin's method, and our own script averages over energy, so counts and shares are approximate.", "A shell's centre is the mean energy of the middle 80% of its filled states, over all its element's atoms, and its marks are the means around their 10% and 90% points. Its count includes its share of the bonds, so a formally empty shell has one too.", "In our tests against measurement (in arXiv:1505.05245 and arXiv:2007.11150), r²SCAN put the d states of Zn and Cd 1.6 to 3.2 eV too high.", "Energies are from the valence-band top, and states are counted down to −17 eV. A shell may have gaps between its marks, so its centre is a mean and needn't be a level. Weight in a distant band can pull a mark far out, and the centre too.", "The shares of the highest filled and the lowest empty state are means over any states that are degenerate with them. Those within 0.3 eV can differ, since a flatter band nearby can outweigh that state.", "The remaining notes are on the crystal's structure and ground state.", "The gap in r²SCAN is typically 20 to 30% too narrow, by our tests."], "caution": "Some of these results are doubtful; see the notes after them.", "structure": {"cell": {"a": 5.594, "c": 10.926}, "sites": [["Be", "2a", 0, 0, 0], ["Cd", "2c", 0, 0.5, 0.25], ["Si", "2b", 0, 0, 0.5], ["Si", "2d", 0, 0.5, 0.75], ["As", "8g", 0.2263, 0.262, 0.8851]], "relaxed_in": "r²SCAN", "starting_structure": "a calculated one from the Open Quantum Materials Database"}, "values": {"filled_shells": {"Cd 4d": {"electrons_per_atom": 10.0, "centre_eV": -8.41, "lower_mark_eV": -8.7, "upper_mark_eV": -8.0}, "Si 3p": {"electrons_per_atom": 2.4, "centre_eV": null, "lower_mark_eV": null, "upper_mark_eV": -1.9}, "As 4s": {"electrons_per_atom": 1.5, "centre_eV": -11.08, "lower_mark_eV": -12.8, "upper_mark_eV": -5.5}, "As 4p": {"electrons_per_atom": 3.8, "centre_eV": -2.99, "lower_mark_eV": -6.8, "upper_mark_eV": -0.7}}, "shares_within_0.3_eV_of_the_valence_band_top_percent": {"As 4p": 85, "Si 3p": 4, "Cd 4d": 2, "As 4s": 1, "the rest": 8}, "shares_within_0.3_eV_of_the_conduction_band_bottom_percent": {"Si 3p": 27, "As 4p": 19, "As 4s": 13, "the rest": 40}, "shares_of_the_highest_filled_state_percent": {"As 4p": 87, "Si 3p": 2, "Cd 4d": 2, "As 4s": 1, "the rest": 8}, "shares_of_the_lowest_empty_state_percent": {"As 4p": 22, "As 4s": 18, "Si 3p": 10, "the rest": 49}}, "ground_state": {"method": "r²SCAN", "program": "our DFT code", "energy_above_hull_meV_per_atom": 44, "magnetic_order": "none"}, "notes_on_the_results": {"notes": ["Part of Si 3p lies far down, among the s bands, which pull its lower mark down to −11.4 eV, and can pull its centre too, which comes out at −4.87 eV, so neither is given as a value.", "The rest of the states lies in shells that aren't named, such as most elements' outer s, or in no orbital, as between the atoms. At the conduction-band bottom it is so large that the named shells are a poor description. Most metals' empty p shells aren't projected on, so their neighbours' counts and shares take in part of that weight."]}, "run_times": {"this_property": ["Our DFT code, r²SCAN single point with density of states (8 atoms, 5×5×5 k-mesh, 11×11×11 k-mesh for the density of states): 16 s on 16 vCPUs (Intel Xeon)."]}}